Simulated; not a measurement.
{"formula": "CaMn2As2", "space_group": "P-3m1", "property": "magnetocrystalline anisotropy and orbital moments", "method": {"name": "r²SCAN with spin–orbit coupling, in the projected form, by second variation", "program": "dft", "known_error": "On insulators with first-row d³ or high-spin d⁵ ions in our tests, it missed the measured anisotropy by up to 0.35 meV per magnetic atom. On eight of those in the DFT code, second variation missed by up to 0.13 meV, which was half of that crystal's measured value, and gave the wrong sign for one with a tiny anisotropy. r²SCAN has no unique form for spins that can tilt. On 60 random magnets with small cells, in the DFT code but with older PAW data and coarser k-meshes, the spin–orbit part in its multicollinear form, which we trust less, differed from the projected form's by a median of 21%, and had the other sign for 6. In the projected form, second variation came within 10% of self-consistent runs for 56 of the 58 of those that had both."}, "notes": ["These values belong to the calculated collinear order, which may well not be the real one, and another order would have others.", "In the calculated order, spins are opposed in all of the Mn–Mn pairs at 2.96 Å and in none at 4.22 Å. The real crystal's pattern can be another.", "The anisotropy is for 0 K, and includes the dipolar energy. We haven't tested the orbital moments against measurements.", "The remaining notes are on the crystal's structure and ground state.", "A non-collinear magnetic order, of which none was calculated, may be lower.", "r²SCAN can choose the wrong magnetic order, or give one to a crystal that really has none."], "caution": "Some of these results are doubtful; see the notes after them.", "values": {"anisotropy_constant_MJ_per_m3": -0.69, "anisotropy_energy_meV_per_magnetic_atom": -0.23, "easy_plane_at_right_angles_to": "c", "direction_is_clear_of_the_known_error": false, "orbital_moments_μB": {"spins along c": {"Mn": 0.007}, "spins along a": {"Mn": 0.016}}}, "structure": {"cell": {"a": 4.225, "c": 6.968}, "sites": [["Ca", "1a", 0, 0, 0], ["Mn", "2d", "1/3", "2/3", 0.3797], ["As", "2d", "1/3", "2/3", 0.7414]], "relaxed_in": "r²SCAN", "starting_structure": "a calculated one from the Materials Project"}, "measured": ["The measured direction of the moments is in the basal plane, down to 1.8 K, by magnetic susceptibility, on a single crystal (Sangeetha et al., arXiv:1605.02052, 2016).", "A measured direction is that of the real order, which may not be the calculated one, and can change with temperature."], "ground_state": {"method": "r²SCAN", "program": "dft", "energy_above_hull_meV_per_atom": 0, "magnetic_order": "antiferromagnetic"}, "notes_on_the_results": {"notes": ["Spin–orbit coupling is added to the collinear state by second variation. In r²SCAN the spin moments within atomic spheres are Mn ±4.05 μB. Without spin–orbit coupling, and on a rough k-mesh, the gap is about 0.4 eV.", "The spins come out lying in the plane at right angles to c. Along c they cost 0.231 meV per magnetic atom more, so K = −0.69 MJ/m³, to within about 0.01 from the k-points and their smearing. In our tests on insulators semilocal functionals have missed by as much as this K, so which direction is easiest is in some doubt.", "In meV per magnetic atom, the energy along a less that along c is made of −0.176 from spin–orbit coupling in second variation and −0.055 from the dipolar fields between the atoms (without a sample's shape). Half the change in each element's spin–orbit energy is Ca +0.001, Mn −0.121, As −0.054. That splits what two elements cause together equally between them, and would add up to the first part if second order were exact.", "Orbital moments are means over a site's atoms, projected on orthogonalised (Löwdin) atomic orbitals, in second variation, and positive where parallel to the atom's spin.", "The dipolar part is summed over the spin density of the run without spin–orbit coupling. It leaves out each atom's field on itself, taking an atom to be all the points that lie nearest to it. With touching spheres as the atoms, it would be −0.056 meV per magnetic atom, in place of −0.055.", "In its projected form, r²SCAN sees the spin density only along the direction that is being tested, so a tilt of the spins away from that direction has no exchange field.", "The finest k-mesh has 1,568 points, with a smearing of 0.05 eV. The directions are compared by their free energies at that smearing. The PAW data and the cutoff, of 528 eV, are the defaults of the DFT code.", "The remaining notes are on the crystal's structure and ground state.", "Learned potentials relaxed some other structures of this formula and put them higher, and DFT didn't calculate them, so one may still be lower.", "In rougher runs, whose k-points may differ, another magnetic order has nearly the lowest one's energy, and a gap in r²SCAN that is about 0.6 eV wider.", "Without a U, the gap in r²SCAN of a compound with moments on an open d shell can be several times too narrow."]}, "run_times": {"this_property": ["r²SCAN single point (5 atoms, 196 k-points, spin-polarised): 8 s on 4 vCPUs (Intel Xeon).", "NumPy and SciPy, dipolar sum over the spin density: 2 s on 4 vCPUs (Intel Xeon).", "r²SCAN single point with force-theorem magnetic anisotropy, continued from the converged state (5 atoms, 196 k-points, 1,568-point k-mesh for the non-self-consistent bands, spin-polarised): 61 s on 4 vCPUs (Intel Xeon).", "Together these used 4.7 vCPU-minutes."]}}